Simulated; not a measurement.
{"formula": "Cs2IrF7", "space_group": "C2/c", "property": "relaxed structure and formation energy", "method": {"name": "r²SCAN", "program": "our DFT code", "known_error": "On oxides and halides in our tests, it missed measured formation enthalpies by 0.07 eV per atom and volumes by 1% on average. Its competing phases and elements may have used any of our builds. Put on one zero, their energies agreed within 0.13 meV per atom in nine of ten, but about one magnetic run in fifty ended in another state."}, "notes": ["A learned potential took the relaxation's first steps, and DFT finished it. No distortion of lower symmetry was looked for, except any that an order of spins or orbitals brings, so the crystal may be unstable against one.", "The values with spin–orbit coupling rest on a further run, with no atom moved. All the others leave it out. In our tests on six compounds, our DFT code and VASP differed by 0.01 eV per atom on average in the coupling's effect on the formation energy.", "The hull is built from a list of measured and predicted phases of these elements, in the same method. Most of those were relaxed by a learned potential and then loosely by DFT, which in a few left the potential's cell as it was.", "In our tests the cohesive energies of 22 transition metals missed by 0.4 eV per atom on average, and a compound carries its elements' errors in proportion.", "A label such as F1 counts that element's sites, in the structure's order.", "The formation energy is relative to bcc Cs, fcc Ir and F₂ molecules.", "Our list of phases has no other structure of this formula, so none was compared.", "In our tests on compounds of Rh, Ir, Pd, Pt or Au with oxygen or a halogen, the gap in r²SCAN was typically 30 to 50% narrower than HSE06's, which may itself be too wide.", "With spin–orbit coupling a gap in r²SCAN is usually too narrow, so it needn't be nearer the real one than the gap without."], "values": {"formation_energy_eV_per_atom": -2.28, "energy_above_hull_meV_per_atom": 23, "cohesive_energy_eV_per_atom": 3.74, "band_gap_eV": 1.95, "gap_is_direct": true, "least_direct_gap_eV": 1.95, "density_g_per_cm3": 5.36, "volume_Å3_per_atom": 18.31, "magnetic_order": "none", "formation_energy_with_spin_orbit_eV_per_atom": -2.299, "band_gap_with_spin_orbit_eV": 1.74, "least_direct_gap_with_spin_orbit_eV": 1.74, "dimensions_of_bonding": 3, "is_polar": false, "nearest_neighbours_Å": {"Ir–F": 1.93, "Cs–F": 2.91}, "neighbours": {"Cs": "11 F at 2.91 to 3.43 Å [1 more F at 3.81 Å]", "Ir": "7 F at 1.93 to 1.98 Å [IrF₇ pentagonal bipyramid]", "F1": "1 Ir at 1.94 Å and 2 Cs at 2.91 Å", "F2": "1 Ir at 1.95 Å and 4 Cs at 3.14 to 3.43 Å", "F3": "1 Ir at 1.93 Å and 2 Cs at 3.00 and 3.03 Å", "F4": "1 Ir at 1.98 Å and 4 Cs (1 at 3.15, 1 at 3.21 and 2 at 3.34 Å)"}, "lowest_mixture_of_other_formulas": [{"formula": "Cs3IrF8", "space_group": "P6_3mc", "share_of_atoms": 0.6, "formation_energy_eV_per_atom": -2.397, "structure_is_by_analogy": true}, {"formula": "CsIrF6", "space_group": "R-3", "share_of_atoms": 0.4, "formation_energy_eV_per_atom": -2.162, "structure_is_by_analogy": true}], "energy_above_that_mixture_meV_per_atom": 23}, "structure": {"cell": {"a": 14.977, "b": 6.304, "c": 10.453, "beta": 132.1}, "sites": [["Cs", "8f", 0.1705, 0.0387, 0.0836], ["Ir", "4e", 0, 0.4772, 0.25], ["F", "4e", 0, 0.17, 0.25], ["F", "8f", 0.0654, 0.2726, 0.7281], ["F", "8f", 0.0742, 0.3835, 0.1646], ["F", "8f", 0.1584, 0.4722, 0.4888]], "relaxed_in": "r²SCAN", "before_relaxation": {"source": "a calculated one from the Alexandria database", "space_group": "C2/c", "cell": {"a": 15.3, "b": 6.441, "c": 10.857, "beta": 132.5}, "sites": [["Cs", "8f", 0.1701, 0.0458, 0.0757], ["Ir", "4e", 0, 0.4706, 0.25], ["F", "4e", 0, 0.1652, 0.25], ["F", "8f", 0.066, 0.2807, 0.7306], ["F", "8f", 0.0772, 0.3777, 0.172], ["F", "8f", 0.157, 0.4673, 0.4869]]}}, "notes_on_the_results": {"notes": ["No moments survive from a start with parallel spins.", "The band gap is direct, at the zone-boundary point k = (1, 0, 0). The valence bands are as high at Γ, to within 0.01 eV. Here k is in the reciprocal axes of the conventional cell."]}, "run_times": {"relaxation_and_ground_state": ["The learned potential PET-MAD, first guess at the structure, which DFT may not use (20 atoms): 18 s on 4 vCPUs (AMD EPYC).", "Our DFT code, r²SCAN single point, 2 runs (20 atoms): 19 s (24 k-points) and 30 s (30 k-points, spin-polarised) on 4 vCPUs (Intel Xeon).", "Our DFT code, r²SCAN single point (20 atoms, 108 k-points): 13 s on 16 vCPUs (Intel Xeon).", "Our DFT code, r²SCAN relaxation (20 atoms, 30 k-points, 5 steps): 31 s on 16 vCPUs (Intel Xeon).", "Our DFT code, r²SCAN single point with band energies, 2 runs (20 atoms, 30 k-points): 9 s (bands at 30 k-points) and 20 s (bands at 64 k-points) on 16 vCPUs (Intel Xeon).", "Our DFT code, r²SCAN+SOC single point with band energies, 2 runs (20 atoms, 24 k-points): 22 s (bands at 11 k-points) and 25 s (with a search for the band edges over many further k-points) on 16 vCPUs (Intel Xeon).", "Together these used 36 vCPU-minutes."]}}